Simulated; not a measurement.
{"formula": "W5Ir6Pt", "space_group": "Immm", "property": "electric field gradients and quadrupole couplings", "method": {"name": "r²SCAN", "program": "dft", "known_error": "These runs use's own PAW data, which differ from the ground state's."}, "notes": ["The gradients are for atoms at rest. Vzz is the tensor's principal value of largest size. A coupling is the size of eQVzz/h, for the isotope's tabulated quadrupole moment Q (Stone, IAEA, INDC(NDS)-0833, 2021). A site's number counts its element's sites in the structure's order.", "Spin–orbit coupling is left out, which can move the gradients at and beside W, Ir and Pt. In our tests it moved some heavy elements' by next to nothing, and Bi's in Bi₂Se₃ by over half."], "caution": "Some of these results are doubtful; see the notes after them.", "structure": {"cell": {"a": 3.91, "b": 7.783, "c": 11.71}, "sites": [["W", "2a", 0, 0, 0], ["W", "4i", 0, 0, 0.3293], ["W", "4j", 0.5, 0, 0.1658], ["Ir", "4h", 0, 0.2549, 0.5], ["Ir", "8l", 0, 0.2487, 0.1678], ["Pt", "2d", 0.5, 0, 0.5]], "relaxed_in": "r²SCAN", "starting_structure": "a calculated one from the Alexandria database"}, "values": {"sites": {"W1": {"Vzz_1e21_V_per_m2": -5.8, "asymmetry": 0.44}, "W2": {"Vzz_1e21_V_per_m2": 6.63, "asymmetry": 0.23}, "W3": {"Vzz_1e21_V_per_m2": 4.14, "asymmetry": 0.63}, "Ir1": {"Vzz_1e21_V_per_m2": -1.89, "asymmetry": 0.65, "Vzz_axis": "along b", "isotope": "191Ir", "quadrupole_coupling_size_MHz": 37.2, "highest_NQR_line_MHz": 19.9}, "Ir2": {"Vzz_1e21_V_per_m2": -2.91, "asymmetry": 0.39, "Vzz_axis": "towards a neighbouring W", "isotope": "191Ir", "quadrupole_coupling_size_MHz": 57.5, "highest_NQR_line_MHz": 29.5}, "Pt": {"Vzz_1e21_V_per_m2": -4.66, "asymmetry": 0.23}}}, "ground_state": {"method": "r²SCAN", "program": "dft", "energy_above_hull_meV_per_atom": 67, "magnetic_order": "none"}, "notes_on_the_results": {"notes": ["At Ir1, a coarser mesh of k-points changes the gradient by 5%.", "By Löwdin's projections in the DFT code, Ir1's d orbitals hold 7.90 electrons, and dxy + dx²−y² − (dxz + dyz)/2 − dz² is +0.01, with z along the axis of Vzz; Ir2's d orbitals hold 7.88 electrons, and dxy + dx²−y² − (dxz + dyz)/2 − dz² is 0.00, with z along the axis of Vzz. These counts move charge from anions to cations, so they compare only between sites with like neighbours, and to about 0.03 electron. A positive imbalance makes Vzz more positive, but uneven p orbitals, which aren't counted, often outweigh it.", "The gradient at Pt is what is left of large parts that cancel.", "The gradient at Ir1 and Ir2 is less sure than the known error says.", "At W1, W2, W3 and Pt, a coarser mesh of k-points may change the gradient by up to a quarter, or by 0.04 × 10²¹ V/m² where it is small.", "We haven't compared a gradient at W1, W2, W3 and Pt with measurement, so the known error doesn't cover it."]}, "run_times": {"this_property": ["r²SCAN single point with electric field gradients (12 atoms, 1,080 k-points): 76 s on 4 vCPUs (Intel Xeon).", "r²SCAN single point with electric field gradients on a coarser k-mesh as a check (12 atoms, 540 k-points): 78 s on 4 vCPUs (Intel Xeon).", "r²SCAN single point (12 atoms, 540 k-points): 22 s on 16 vCPUs (Intel Xeon).", "Together these used 16 vCPU-minutes."]}}